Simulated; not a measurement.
{"material": "amorphous Ti₀.₉Al₀.₁O₁.₉₅ on Ga₂AsSb", "family": "amorphous insulators on silicon, germanium and other cubic channels", "design": {"channel": "Ga2AsSb", "host": "Ti", "guest": "Al", "share": 0.1, "nitrogen": 0}, "what": "one periodic stack of amorphous Ti₀.₉Al₀.₁O₁.₉₅ and Ga₂AsSb(001), with two interfaces", "formula": "Al6Ga48Ti49As20O119Sb20", "method": "A stack is periodic, with two abrupt interfaces on Ga₂AsSb(001), and has no native oxide, interlayer, hydrogen or fixed charge. Both of the channel's faces end in Ga. The insulator has just enough extra anions to take the electrons of the faces' cut bonds. The channel is an unstrained, ordered cell of eight atoms, and not a random alloy. The insulator was melted and quenched between the faces by the learned potential PET-MAD, with every mass set to 25 u, under restraints that keep the channel whole, its back bonds free of anions, the anions apart and the film unpolarised. Then r²SCAN relaxed it for up to about eight steps at one k-point, with the channel's inner planes held, and lined up the two sides by the potentials at their atoms. The insulator's edges are medians over 6 cells of the glass alone, which PET-MAD quenched and r²SCAN relaxed. They are from PBE0 with 1/ε∞ of exact exchange, in one snapshot of PET-MAD's zero-point and 300 K vibrations. The channel's edges are HSE06's at r²SCAN's lattice, with the valence edge raised as spin–orbit coupling raises r²SCAN's. The code is our DFT code, but for the channel's lattice and spin–orbit shift and the glass's ε∞, which are VASP's.", "check_against_measurements": {"summary": "This method failed its check, against internal photoemission from one group on 12 channels and photoemission from seven groups on silicon. Between channels, a change in the insulator's conduction edge over the channel's valence edge was 0.68 eV off (root mean square), where 0.5 was allowed and predicting no change gives 0.70. A change of insulator was 0.69 eV off for electrons, against 0.64, and 0.87 for holes, against 0.92. Without silica, both were about twice as far off as predicting no change. Against internal photoemission, the conduction edges of insulators other than silica lay 0.5 eV too low on silicon, on average, and 0.5 eV too high on germanium. Barriers for holes were 0.7 eV too high on average, and Al₂O₃'s and HfO₂'s on silicon 0.9 to 2.3 eV too high. Nine of the alloy channels weren't compared, SiGe among them. The channel's gap, which the barrier for electrons subtracts, is unchecked, as are the density, the permittivity and the bonds.", "properties": {}}, "caveats": ["The potential feels no long-range field, and it sets where the ions near the interface end up, and so the interface's dipole. Melting eight pairs again in r²SCAN moved their mean barriers by up to 0.7 eV, and the standard errors leave that out.", "A stack has a gap if r²SCAN gives it over 0.3 eV at its one k-point. The others are averaged in, and the mean is unsound if they are the majority.", "By our own rule, a cell is partly crystallised if its cations' strongest Bragg peak is over half a perfect crystal's. Glassy ones have 0.15 to 0.4 of it, and some lie between.", "The hybrid's gaps of these glasses can miss those of real films by about 2 eV either way. Silica's is 9.9 eV against a measured 8.9 (Afanas'ev and Stesmans, 2000)."], "this_stack": {"electron_barrier_ev": 0.794, "hole_barrier_ev": 3.552, "r2scan_gap_at_one_k_point_ev": 0.706}, "mean_of_all_stacks": {"electron_barrier_ev": 1.006, "hole_barrier_ev": 3.342, "percent_with_a_gap": 100.0}, "partly_crystallised": false, "strongest_bragg_peak_of_the_cations": 0.209, "mean_atom_of_the_channel_faces": {"bonds_to_insulator_anions": 2.062, "bonds_to_insulator_cations": 0.25, "bonds_along_the_face": 0.0, "share_with_under_four_bonds": 0.0}, "largest_force_left_ev_angstrom": 0.108, "quench_ps": 13.8, "structure_from_learned_potential": {"lattice_angstrom": [[11.814, 0.0, 0.0], [0.0, 11.814, 0.0], [0.0, 0.0, 34.272]], "sites_fractional": [["Ga", 0.0266, 0.9948, 0.4283], ["Ga", 0.2164, 0.2468, 0.4332], ["Ga", 0.0033, 0.494, 0.4264], ["Ga", 0.1962, 0.7044, 0.4336], ["Ga", 0.5139, 0.0236, 0.4442], ["Ga", 0.7885, 0.294, 0.4282], ["Ga", 0.5549, 0.519, 0.4263], ["Ga", 0.7281, 0.7451, 0.4287], ["As", 0.1243, 0.3739, 0.3852], ["Sb", 0.3779, 0.1337, 0.3957], ["As", 0.1293, 0.8622, 0.3866], ["Sb", 0.3758, 0.62, 0.394], ["As", 0.6427, 0.378, 0.3831], ["Sb", 0.8719, 0.1166, 0.391], ["As", 0.6162, 0.8854, 0.3919], ["Sb", 0.8728, 0.6302, 0.3865], ["Ga", 0.0054, 0.243, 0.3458], ["Ga", 0.2471, 0.0022, 0.3474], ["Ga", 0.0079, 0.7497, 0.3437], ["Ga", 0.2459, 0.5004, 0.3459], ["Ga", 0.511, 0.2498, 0.3462], ["Ga", 0.7363, 0.998, 0.3464], ["Ga", 0.5036, 0.752, 0.3484], ["Ga", 0.7476, 0.5078, 0.3417], ["As", 0.125, 0.125, 0.3016], ["Sb", 0.375, 0.375, 0.3016], ["As", 0.125, 0.625, 0.3016], ["Sb", 0.375, 0.875, 0.3016], ["As", 0.625, 0.125, 0.3016], ["Sb", 0.875, 0.375, 0.3016], ["As", 0.625, 0.625, 0.3016], ["Sb", 0.875, 0.875, 0.3016], ["Ga", 0.0087, 0.0, 0.2585], ["Ga", 0.2413, 0.25, 0.2585], ["Ga", 0.0087, 0.5, 0.2585], ["Ga", 0.2413, 0.75, 0.2585], ["Ga", 0.5087, 0.0, 0.2585], ["Ga", 0.7413, 0.25, 0.2585], ["Ga", 0.5087, 0.5, 0.2585], ["Ga", 0.7413, 0.75, 0.2585], ["As", 0.125, 0.375, 0.2154], ["Sb", 0.375, 0.125, 0.2154], ["As", 0.125, 0.875, 0.2154], ["Sb", 0.375, 0.625, 0.2154], ["As", 0.625, 0.375, 0.2154], ["Sb", 0.875, 0.125, 0.2154], ["As", 0.625, 0.875, 0.2154], ["Sb", 0.875, 0.625, 0.2154], ["Ga", 0.0087, 0.25, 0.1724], ["Ga", 0.2413, 0.0, 0.1724], ["Ga", 0.0087, 0.75, 0.1724], ["Ga", 0.2413, 0.5, 0.1724], ["Ga", 0.5087, 0.25, 0.1724], ["Ga", 0.7413, 0.0, 0.1724], ["Ga", 0.5087, 0.75, 0.1724], ["Ga", 0.7413, 0.5, 0.1724], ["As", 0.125, 0.125, 0.1293], ["Sb", 0.375, 0.375, 0.1293], ["As", 0.125, 0.625, 0.1293], ["Sb", 0.375, 0.875, 0.1293], ["As", 0.625, 0.125, 0.1293], ["Sb", 0.875, 0.375, 0.1293], ["As", 0.625, 0.625, 0.1293], ["Sb", 0.875, 0.875, 0.1293], ["Ga", 0.004, 0.0123, 0.086], ["Ga", 0.2394, 0.2497, 0.0834], ["Ga", 0.0031, 0.5062, 0.0863], ["Ga", 0.2452, 0.7449, 0.0884], ["Ga", 0.5083, 0.0041, 0.0821], ["Ga", 0.745, 0.2439, 0.0833], ["Ga", 0.5088, 0.499, 0.0868], ["Ga", 0.7343, 0.7543, 0.086], ["As", 0.1242, 0.3942, 0.0416], ["Sb", 0.3667, 0.1247, 0.0354], ["As", 0.1255, 0.8786, 0.0524], ["Sb", 0.3874, 0.6329, 0.0457], ["As", 0.6163, 0.3686, 0.0438], ["Sb", 0.881, 0.1282, 0.0337], ["As", 0.6314, 0.8752, 0.0383], ["Sb", 0.8639, 0.6286, 0.0441], ["Ga", 0.9815, 0.3098, 0.9984], ["Ga", 0.2643, 0.9413, 0.0032], ["Ga", 0.0004, 0.7714, 0.0099], ["Ga", 0.2124, 0.5617, 0.0062], ["Ga", 0.4855, 0.2807, 0.9943], ["Ga", 0.7903, 0.9511, 0.9921], ["Ga", 0.5024, 0.7632, 0.9921], ["Ga", 0.7386, 0.4862, 0.0035], ["O", 0.2483, 0.9471, 0.741], ["O", 0.4248, 0.3101, 0.4843], ["Ti", 0.8816, 0.2731, 0.8524], ["O", 0.178, 0.8675, 0.5443], ["Ti", 0.0985, 0.1313, 0.4958], ["O", 0.5337, 0.6404, 0.9582], ["O", 0.0977, 0.787, 0.7854], ["Al", 0.0349, 0.9117, 0.5286], ["Ti", 0.6738, 0.7369, 0.8462], ["Ti", 0.8077, 0.3417, 0.6074], ["O", 0.423, 0.5185, 0.785], ["O", 0.104, 0.7558, 0.635], ["O", 0.6647, 0.912, 0.5292], ["Ti", 0.5935, 0.7753, 0.7658], ["O", 0.2469, 0.8, 0.471], ["O", 0.8006, 0.8138, 0.4691], ["Ti", 0.3052, 0.9101, 0.4999], ["O", 0.9694, 0.1336, 0.8415], ["O", 0.4206, 0.5149, 0.8976], ["Ti", 0.3794, 0.8927, 0.7207], ["O", 0.6309, 0.6395, 0.8844], ["Ti", 0.2333, 0.7437, 0.9475], ["O", 0.5912, 0.4827, 0.7338], ["O", 0.1864, 0.5492, 0.8599], ["O", 0.5862, 0.6006, 0.6529], ["O", 0.5681, 0.0741, 0.5758], ["Ti", 0.3808, 0.5146, 0.8444], ["Ti", 0.0823, 0.0523, 0.825], ["O", 0.7237, 0.5132, 0.9486], ["Ti", 0.5451, 0.9997, 0.5281], ["Ti", 0.5795, 0.5402, 0.9228], ["O", 0.9468, 0.9241, 0.9033], ["O", 0.283, 0.7743, 0.6947], ["Ti", 0.5306, 0.2065, 0.5967], ["Ti", 0.1555, 0.8063, 0.7362], ["O", 0.4563, 0.9252, 0.4817], ["O", 0.8652, 0.3096, 0.5612], ["Ti", 0.6104, 0.3151, 0.718], ["O", 0.6901, 0.8537, 0.799], ["O", 0.5875, 0.437, 0.4704], ["O", 0.9118, 0.3774, 0.4478], ["O", 0.305, 0.4257, 0.5513], ["O", 0.5488, 0.1605, 0.9656], ["O", 0.0676, 0.3212, 0.8654], ["Ti", 0.1033, 0.9666, 0.9134], ["O", 0.7675, 0.9986, 0.8498], ["O", 0.039, 0.7287, 0.7113], ["O", 0.4369, 0.4044, 0.9691], ["Ti", 0.1304, 0.4374, 0.8318], ["O", 0.1505, 0.5488, 0.7874], ["O", 0.6323, 0.4152, 0.5367], ["O", 0.0923, 0.0759, 0.771], ["O", 0.8577, 0.3969, 0.8885], ["Ti", 0.2469, 0.7138, 0.6457], ["O", 0.2539, 0.3407, 0.6283], ["O", 0.496, 0.6763, 0.7263], ["O", 0.4325, 0.9976, 0.909], ["Ti", 0.8927, 0.4664, 0.7851], ["Ti", 0.8207, 0.9621, 0.7941], ["O", 0.7269, 0.2699, 0.8444], ["Ti", 0.0019, 0.8398, 0.6644], ["O", 0.9074, 0.8581, 0.9798], ["O", 0.5337, 0.4355, 0.8389], ["Ti", 0.3274, 0.2929, 0.5257], ["O", 0.8614, 0.4027, 0.9862], ["O", 0.33, 0.8024, 0.6141], ["O", 0.4809, 0.2592, 0.5495], ["O", 0.9295, 0.6123, 0.9183], ["O", 0.7838, 0.2993, 0.7246], ["O", 0.6689, 0.269, 0.6124], ["O", 0.6015, 0.1146, 0.8852], ["O", 0.2774, 0.7224, 0.7656], ["O", 0.4277, 0.0076, 0.6934], ["O", 0.5775, 0.8645, 0.8657], ["Ti", 0.9462, 0.7601, 0.8053], ["O", 0.0443, 0.7104, 0.847], ["Ti", 0.9688, 0.7402, 0.8932], ["Ti", 0.191, 0.6705, 0.8168], ["Ti", 0.4635, 0.8532, 0.9071], ["O", 0.9969, 0.1815, 0.7121], ["O", 0.7365, 0.0052, 0.9414], ["Ti", 0.332, 0.4476, 0.6038], ["Ti", 0.1395, 0.4357, 0.736], ["O", 0.1019, 0.7739, 0.9163], ["O", 0.9755, 0.4805, 0.827], ["Ti", 0.2774, 0.9102, 0.5829], ["O", 0.9727, 0.9582, 0.6284], ["Al", 0.8381, 0.42, 0.6978], ["O", 0.5857, 0.0544, 0.8031], ["Ti", 0.5225, 0.1727, 0.7806], ["Ti", 0.6374, 0.5998, 0.703], ["O", 0.9044, 0.3499, 0.6552], ["O", 0.5673, 0.1101, 0.4889], ["O", 0.1048, 0.1187, 0.9232], ["Ti", 0.8341, 0.0351, 0.8975], ["Ti", 0.867, 0.7164, 0.7237], ["Ti", 0.4071, 0.1688, 0.701], ["O", 0.9015, 0.2982, 0.7941], ["O", 0.4148, 0.1692, 0.6341], ["O", 0.2069, 0.0208, 0.6136], ["O", 0.57, 0.1607, 0.726], ["O", 0.3397, 0.662, 0.834], ["O", 0.705, 0.6699, 0.5294], ["O", 0.2874, 0.5774, 0.627], ["Ti", 0.778, 0.8049, 0.5199], ["O", 0.0759, 0.1937, 0.6303], ["O", 0.2092, 0.2606, 0.4887], ["O", 0.3731, 0.18, 0.7584], ["Ti", 0.6887, 0.5332, 0.5052], ["Ti", 0.8797, 0.4655, 0.932], ["O", 0.1039, 0.1333, 0.4398], ["Ti", 0.2982, 0.2495, 0.8047], ["O", 0.2631, 0.574, 0.9541], ["O", 0.1791, 0.3342, 0.7748], ["O", 0.8285, 0.0838, 0.7654], ["Al", 0.6176, 0.0048, 0.8485], ["O", 0.2714, 0.1961, 0.5687], ["Ti", 0.0559, 0.0592, 0.6042], ["Ti", 0.5718, 0.0489, 0.9341], ["Ti", 0.3644, 0.606, 0.7462], ["Ti", 0.5732, 0.3082, 0.5026], ["O", 0.2479, 0.3399, 0.9229], ["Al", 0.8856, 0.2142, 0.7502], ["O", 0.4829, 0.8784, 0.7599], ["O", 0.743, 0.4859, 0.7959], ["O", 0.1939, 0.9188, 0.9554], ["O", 0.8022, 0.5694, 0.7038], ["O", 0.9177, 0.8329, 0.5404], ["O", 0.8318, 0.7456, 0.8502], ["Ti", 0.8667, 0.3324, 0.506], ["Ti", 0.5912, 0.4765, 0.7912], ["O", 0.0757, 0.936, 0.7013], ["O", 0.7389, 0.2707, 0.482], ["O", 0.1259, 0.3663, 0.6912], ["O", 0.6521, 0.6232, 0.4511], ["Ti", 0.5862, 0.2894, 0.8645], ["O", 0.0257, 0.978, 0.4823], ["O", 0.3443, 0.8078, 0.9867], ["O", 0.8642, 0.7894, 0.6751], ["O", 0.7502, 0.4807, 0.6036], ["O", 0.5934, 0.3681, 0.9067], ["O", 0.3385, 0.7632, 0.9093], ["O", 0.908, 0.6379, 0.7737], ["O", 0.0177, 0.351, 0.9457], ["O", 0.6979, 0.7363, 0.7272], ["O", 0.5502, 0.874, 0.9508], ["O", 0.2454, 0.1504, 0.6926], ["O", 0.2427, 0.0424, 0.4953], ["Al", 0.3367, 0.4529, 0.9358], ["O", 0.9566, 0.9266, 0.8165], ["O", 0.2636, 0.5241, 0.7192], ["O", 0.1234, 0.6885, 0.9901], ["Ti", 0.2624, 0.1899, 0.6205], ["O", 0.454, 0.2283, 0.8272], ["O", 0.3935, 0.9399, 0.5508], ["Ti", 0.1288, 0.0735, 0.7215], ["O", 0.8632, 0.1787, 0.9004], ["O", 0.5909, 0.3177, 0.774], ["O", 0.4695, 0.3105, 0.6929], ["O", 0.2139, 0.1527, 0.8287], ["Ti", 0.6164, 0.4652, 0.6302], ["O", 0.4808, 0.4095, 0.6117], ["O", 0.1009, 0.5945, 0.4491], ["O", 0.9629, 0.4404, 0.7348], ["O", 0.8326, 0.486, 0.5059], ["O", 0.8729, 0.8392, 0.759], ["Al", 0.0281, 0.2738, 0.6714], ["O", 0.1504, 0.9615, 0.8642], ["O", 0.045, 0.051, 0.5511], ["O", 0.2939, 0.384, 0.8355], ["O", 0.5986, 0.6606, 0.8048], ["O", 0.6844, 0.4083, 0.6745], ["Ti", 0.1164, 0.2739, 0.9132], ["O", 0.9869, 0.2319, 0.5027]]}, "structure_after_r2scan": {"lattice_angstrom": [[11.814, 0.0, 0.0], [0.0, 11.814, 0.0], [0.0, 0.0, 34.272]], "sites_fractional": [["Ga", 0.0267, 0.9956, 0.4271], ["Ga", 0.2178, 0.2488, 0.4286], ["Ga", 0.0062, 0.4951, 0.4258], ["Ga", 0.198, 0.7062, 0.4332], ["Ga", 0.5166, 0.0224, 0.4412], ["Ga", 0.789, 0.2951, 0.4266], ["Ga", 0.5567, 0.5204, 0.4249], ["Ga", 0.7283, 0.7463, 0.428], ["As", 0.1233, 0.3761, 0.3831], ["Sb", 0.379, 0.1329, 0.394], ["As", 0.1297, 0.8617, 0.3863], ["Sb", 0.3762, 0.6197, 0.3949], ["As", 0.6438, 0.3796, 0.382], ["Sb", 0.8716, 0.1164, 0.3909], ["As", 0.6162, 0.8858, 0.3913], ["Sb", 0.8736, 0.6307, 0.387], ["Ga", 0.0045, 0.2423, 0.345], ["Ga", 0.2466, 0.0013, 0.3468], ["Ga", 0.0079, 0.7497, 0.3433], ["Ga", 0.248, 0.5032, 0.3452], ["Ga", 0.5114, 0.2499, 0.3454], ["Ga", 0.7368, 0.9986, 0.3456], ["Ga", 0.5024, 0.7503, 0.348], ["Ga", 0.7502, 0.5098, 0.3412], ["As", 0.125, 0.125, 0.3016], ["Sb", 0.375, 0.375, 0.3016], ["As", 0.125, 0.625, 0.3016], ["Sb", 0.375, 0.875, 0.3016], ["As", 0.625, 0.125, 0.3016], ["Sb", 0.875, 0.375, 0.3016], ["As", 0.625, 0.625, 0.3016], ["Sb", 0.875, 0.875, 0.3016], ["Ga", 0.0087, 0.0, 0.2585], ["Ga", 0.2413, 0.25, 0.2585], ["Ga", 0.0087, 0.5, 0.2585], ["Ga", 0.2413, 0.75, 0.2585], ["Ga", 0.5087, 0.0, 0.2585], ["Ga", 0.7413, 0.25, 0.2585], ["Ga", 0.5087, 0.5, 0.2585], ["Ga", 0.7413, 0.75, 0.2585], ["As", 0.125, 0.375, 0.2154], ["Sb", 0.375, 0.125, 0.2154], ["As", 0.125, 0.875, 0.2154], ["Sb", 0.375, 0.625, 0.2154], ["As", 0.625, 0.375, 0.2154], ["Sb", 0.875, 0.125, 0.2154], ["As", 0.625, 0.875, 0.2154], ["Sb", 0.875, 0.625, 0.2154], ["Ga", 0.0087, 0.25, 0.1724], ["Ga", 0.2413, 0.0, 0.1724], ["Ga", 0.0087, 0.75, 0.1724], ["Ga", 0.2413, 0.5, 0.1724], ["Ga", 0.5087, 0.25, 0.1724], ["Ga", 0.7413, 0.0, 0.1724], ["Ga", 0.5087, 0.75, 0.1724], ["Ga", 0.7413, 0.5, 0.1724], ["As", 0.125, 0.125, 0.1293], ["Sb", 0.375, 0.375, 0.1293], ["As", 0.125, 0.625, 0.1293], ["Sb", 0.375, 0.875, 0.1293], ["As", 0.625, 0.125, 0.1293], ["Sb", 0.875, 0.375, 0.1293], ["As", 0.625, 0.625, 0.1293], ["Sb", 0.875, 0.875, 0.1293], ["Ga", 0.0042, 0.0121, 0.0865], ["Ga", 0.2398, 0.2477, 0.084], ["Ga", 0.0028, 0.5052, 0.0867], ["Ga", 0.2472, 0.7438, 0.0889], ["Ga", 0.5074, 0.0051, 0.0821], ["Ga", 0.7455, 0.2419, 0.0838], ["Ga", 0.5106, 0.4963, 0.0872], ["Ga", 0.7345, 0.7531, 0.0865], ["As", 0.1232, 0.3907, 0.0419], ["Sb", 0.3626, 0.1228, 0.0346], ["As", 0.1249, 0.8755, 0.0533], ["Sb", 0.3846, 0.6256, 0.0451], ["As", 0.6145, 0.3632, 0.0439], ["Sb", 0.8798, 0.1248, 0.0343], ["As", 0.6279, 0.8716, 0.039], ["Sb", 0.8625, 0.6256, 0.044], ["Ga", 0.9805, 0.3032, 0.9997], ["Ga", 0.2587, 0.9369, 0.0033], ["Ga", 0.9993, 0.7687, 0.011], ["Ga", 0.2081, 0.5551, 0.0066], ["Ga", 0.4846, 0.2763, 0.9937], ["Ga", 0.7882, 0.946, 0.9957], ["Ga", 0.4955, 0.7561, 0.9934], ["Ga", 0.7395, 0.4795, 0.0049], ["O", 0.2518, 0.9279, 0.7409], ["O", 0.4283, 0.3204, 0.4802], ["Ti", 0.8797, 0.2568, 0.8527], ["O", 0.1838, 0.8717, 0.543], ["Ti", 0.1058, 0.1343, 0.4929], ["O", 0.5305, 0.6382, 0.9558], ["O", 0.0998, 0.7732, 0.7859], ["Al", 0.0386, 0.9127, 0.5271], ["Ti", 0.6715, 0.7146, 0.8459], ["Ti", 0.8123, 0.3375, 0.6059], ["O", 0.4189, 0.4952, 0.7877], ["O", 0.1069, 0.7416, 0.6345], ["O", 0.67, 0.9139, 0.5266], ["Ti", 0.5928, 0.7535, 0.7637], ["O", 0.2484, 0.8041, 0.4704], ["O", 0.8051, 0.8136, 0.4678], ["Ti", 0.3106, 0.9141, 0.4978], ["O", 0.9724, 0.1237, 0.8392], ["O", 0.4172, 0.5044, 0.8974], ["Ti", 0.3786, 0.8839, 0.7163], ["O", 0.6317, 0.6169, 0.8835], ["Ti", 0.2266, 0.7389, 0.9485], ["O", 0.5884, 0.4593, 0.7366], ["O", 0.1961, 0.5295, 0.857], ["O", 0.5838, 0.5835, 0.6535], ["O", 0.5799, 0.08, 0.5721], ["Ti", 0.3715, 0.5019, 0.8456], ["Ti", 0.0804, 0.0338, 0.8262], ["O", 0.7194, 0.5019, 0.9495], ["Ti", 0.552, 0.0036, 0.5251], ["Ti", 0.5754, 0.5263, 0.9251], ["O", 0.9334, 0.9126, 0.9035], ["O", 0.2885, 0.7633, 0.6923], ["Ti", 0.5303, 0.2094, 0.5919], ["Ti", 0.1587, 0.788, 0.7364], ["O", 0.4615, 0.9255, 0.4797], ["O", 0.8662, 0.3103, 0.5596], ["Ti", 0.6086, 0.2984, 0.7206], ["O", 0.6856, 0.8321, 0.7979], ["O", 0.6003, 0.4336, 0.4672], ["O", 0.9146, 0.3758, 0.4472], ["O", 0.3115, 0.4327, 0.5476], ["O", 0.5383, 0.1495, 0.9648], ["O", 0.0714, 0.3064, 0.8662], ["Ti", 0.0886, 0.9571, 0.9153], ["O", 0.764, 0.9783, 0.8491], ["O", 0.0422, 0.7107, 0.712], ["O", 0.4475, 0.4044, 0.967], ["Ti", 0.1322, 0.4132, 0.8296], ["O", 0.1453, 0.531, 0.7864], ["O", 0.6294, 0.4156, 0.5352], ["O", 0.0943, 0.0563, 0.7721], ["O", 0.8567, 0.3796, 0.8889], ["Ti", 0.2534, 0.7104, 0.6425], ["O", 0.2485, 0.3414, 0.6231], ["O", 0.498, 0.6468, 0.7274], ["O", 0.4341, 0.9814, 0.9044], ["Ti", 0.8927, 0.4489, 0.7853], ["Ti", 0.8163, 0.9419, 0.7946], ["O", 0.7258, 0.2518, 0.8452], ["Ti", 0.0051, 0.8233, 0.6645], ["O", 0.9074, 0.8584, 0.9817], ["O", 0.5333, 0.4151, 0.8407], ["Ti", 0.3284, 0.3014, 0.5199], ["O", 0.8591, 0.3936, 0.9865], ["O", 0.3329, 0.8045, 0.6118], ["O", 0.4756, 0.2551, 0.5447], ["O", 0.9262, 0.5962, 0.9184], ["O", 0.7789, 0.2815, 0.7244], ["O", 0.6698, 0.2743, 0.612], ["O", 0.6114, 0.092, 0.8869], ["O", 0.2743, 0.6974, 0.763], ["O", 0.4228, 0.005, 0.6899], ["O", 0.5788, 0.8405, 0.8667], ["Ti", 0.947, 0.7426, 0.8056], ["O", 0.0442, 0.6904, 0.847], ["Ti", 0.965, 0.7236, 0.893], ["Ti", 0.1899, 0.6527, 0.8159], ["Ti", 0.4597, 0.8364, 0.9074], ["O", 0.9907, 0.1645, 0.7124], ["O", 0.7289, 0.9948, 0.9451], ["Ti", 0.3347, 0.4448, 0.6002], ["Ti", 0.14, 0.4145, 0.7375], ["O", 0.0919, 0.7627, 0.9174], ["O", 0.977, 0.4575, 0.8272], ["Ti", 0.2843, 0.9144, 0.5804], ["O", 0.9777, 0.9429, 0.6292], ["Al", 0.8368, 0.4024, 0.6983], ["O", 0.5782, 0.0295, 0.8048], ["Ti", 0.5248, 0.1535, 0.7831], ["Ti", 0.6376, 0.5724, 0.7028], ["O", 0.9029, 0.3362, 0.656], ["O", 0.5704, 0.1121, 0.4855], ["O", 0.1, 0.1094, 0.9246], ["Ti", 0.8173, 0.0189, 0.899], ["Ti", 0.8683, 0.6977, 0.7237], ["Ti", 0.4, 0.1559, 0.7066], ["O", 0.896, 0.281, 0.7936], ["O", 0.4061, 0.1664, 0.6218], ["O", 0.2087, 0.0221, 0.6109], ["O", 0.5669, 0.1433, 0.7292], ["O", 0.3387, 0.6513, 0.8327], ["O", 0.7094, 0.6704, 0.5285], ["O", 0.298, 0.5748, 0.625], ["Ti", 0.7826, 0.8048, 0.5185], ["O", 0.0729, 0.1855, 0.6297], ["O", 0.2114, 0.2686, 0.4835], ["O", 0.373, 0.165, 0.7625], ["Ti", 0.6915, 0.5348, 0.5037], ["Ti", 0.8749, 0.4508, 0.9324], ["O", 0.1057, 0.1351, 0.4378], ["Ti", 0.3017, 0.2271, 0.8097], ["O", 0.2603, 0.5666, 0.9546], ["O", 0.1752, 0.3178, 0.7791], ["O", 0.824, 0.0646, 0.766], ["Al", 0.6138, 0.9821, 0.8501], ["O", 0.2538, 0.2007, 0.5595], ["Ti", 0.0529, 0.0494, 0.6043], ["Ti", 0.5666, 0.0333, 0.9359], ["Ti", 0.3664, 0.5802, 0.7473], ["Ti", 0.577, 0.3103, 0.4999], ["O", 0.2477, 0.3301, 0.9266], ["Al", 0.88, 0.1952, 0.7505], ["O", 0.4872, 0.8596, 0.7526], ["O", 0.744, 0.4688, 0.7979], ["O", 0.1812, 0.9082, 0.9565], ["O", 0.8045, 0.5503, 0.7048], ["O", 0.9224, 0.8322, 0.5389], ["O", 0.8314, 0.7277, 0.8491], ["Ti", 0.8716, 0.3317, 0.5031], ["Ti", 0.5911, 0.4597, 0.7942], ["O", 0.0761, 0.9178, 0.7018], ["O", 0.7439, 0.2676, 0.4811], ["O", 0.1263, 0.3447, 0.6929], ["O", 0.6505, 0.6257, 0.451], ["Ti", 0.5857, 0.2725, 0.8664], ["O", 0.0329, 0.9811, 0.4813], ["O", 0.3385, 0.8052, 0.9857], ["O", 0.8674, 0.7711, 0.6757], ["O", 0.7544, 0.4771, 0.6056], ["O", 0.5946, 0.3501, 0.9081], ["O", 0.3302, 0.7537, 0.9092], ["O", 0.9117, 0.6197, 0.7739], ["O", 0.0148, 0.3406, 0.9461], ["O", 0.6981, 0.7123, 0.7267], ["O", 0.5407, 0.8685, 0.9521], ["O", 0.2403, 0.1383, 0.6998], ["O", 0.2501, 0.0482, 0.493], ["Al", 0.3351, 0.4468, 0.9368], ["O", 0.9539, 0.9093, 0.8167], ["O", 0.2684, 0.4945, 0.7207], ["O", 0.1213, 0.6825, 0.9909], ["Ti", 0.2562, 0.1918, 0.6104], ["O", 0.4543, 0.2061, 0.8307], ["O", 0.4002, 0.946, 0.5487], ["Ti", 0.1227, 0.0583, 0.7224], ["O", 0.8632, 0.1582, 0.8987], ["O", 0.5918, 0.2983, 0.7769], ["O", 0.4673, 0.2901, 0.6936], ["O", 0.2153, 0.1295, 0.832], ["Ti", 0.618, 0.4498, 0.6294], ["O", 0.4819, 0.398, 0.6091], ["O", 0.1034, 0.5954, 0.4489], ["O", 0.9613, 0.4197, 0.7351], ["O", 0.8333, 0.4861, 0.5046], ["O", 0.8708, 0.8192, 0.7593], ["Al", 0.0254, 0.2581, 0.672], ["O", 0.1401, 0.9447, 0.867], ["O", 0.0426, 0.0474, 0.552], ["O", 0.2938, 0.3607, 0.839], ["O", 0.5952, 0.6399, 0.8044], ["O", 0.6787, 0.4006, 0.6768], ["Ti", 0.1166, 0.264, 0.9151], ["O", 0.9922, 0.2315, 0.5024]]}, "definitions": "The barrier for holes is the channel's valence edge less the insulator's, and that for electrons is the insulator's conduction edge less the channel's. By our own rule, the glass's valence edge passes over one filled level for every 20 anions, which in oxides usually puts it 0.2 to 0.7 eV under the highest, and with nitrogen can put it further. Its conduction edge passes over up to as many empty levels that are spread over fewer than ten atoms.", "run_times": ["r²SCAN and HSE06 on the channel's crystal in our DFT code (8 atoms): 91 s on 16 vCPUs (AMD EPYC).", "melt, quench and vibrations of the glass with PET-MAD, 6 runs (106 atoms): 2,330 to 3,290 s each on 4 vCPUs (AMD EPYC).", "r²SCAN relaxation of the glass in our DFT code, 6 runs (106 atoms): 191 to 702 s each on 16 vCPUs (AMD EPYC, Intel Xeon).", "levels of the glass in our DFT code, once with HSE06 and twice with dielectric-dependent PBE0, 6 runs (106 atoms): 245 to 395 s each on 16 vCPUs (AMD EPYC).", "melt and quench of the insulator on the channel with PET-MAD, 10 runs (262 atoms): 680 to 1,458 s each on 16 vCPUs (AMD EPYC, Intel Xeon).", "r²SCAN relaxation of the stack in our DFT code, 10 runs (262 atoms): 291 to 994 s each on 16 vCPUs (AMD EPYC, Intel Xeon)."]}